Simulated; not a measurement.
{"formula": "CaLa2MgFe", "space_group": "P4/mmm", "property": "plasma frequency and Fermi velocity", "method": {"name": "r²SCAN", "program": "The DFT code and BoltzTraP2 26.3.1", "known_error": "In our tests on 28 metals, its plasma frequencies missed the measured ones by 13% in the median and were mostly too high, most of all in the magnets Fe and FeSn, at 1.7 and 2.6 times the measured."}, "notes": ["BoltzTraP2 interpolated the bands from 2844 irreducible k-points. The sums over the Fermi surface are at 300 K, without spin–orbit coupling. The plasma frequency is Drude's, unscreened. All electrons are taken to have one mean free path λ, which isn't calculated. Correlations that make electrons heavier are left out.", "These are the figures of the magnetic order that is given, and can change much with that order.", "The remaining notes are on the crystal's structure and ground state.", "r²SCAN puts the magnetic metals Cr, Fe and Co too low in energy beside many of their compounds, so one that has been made can seem unstable, most of all where that element is among its competing phases.", "r²SCAN can give a metal moments that are too large, or that the real one lacks, and can choose the wrong order."], "caution": "The crystal's structure or ground state is in some doubt; see the notes after the results.", "structure": {"cell": {"a": 5.373, "c": 5.401}, "sites": [["Ca", "1a", 0, 0, 0], ["La", "2e", 0, 0.5, 0.5], ["Mg", "1c", 0.5, 0.5, 0], ["Fe", "1d", 0.5, 0.5, 0.5]], "relaxed_in": "r²SCAN", "starting_structure": "a calculated one from the Alexandria database"}, "values": {"plasma_frequency_eV": 1.77, "rms_fermi_velocity_1e5_m_per_s": 2.6, "resistivity_times_mean_free_path_1e-16_ohm_m2": 44.3, "lowest_plasma_frequency_eV": 1.42, "highest_plasma_frequency_eV": 1.92, "resistivity_times_mean_free_path_along_best_axis_1e-16_ohm_m2": 38.9, "resistivity_times_mean_free_path_along_worst_axis_1e-16_ohm_m2": 61.3}, "ground_state": {"method": "r²SCAN", "program": "dft", "energy_above_hull_meV_per_atom": 224, "magnetic_order": "antiferromagnetic"}, "notes_on_the_results": {"notes": ["The plasma frequency is 1.92 eV in the ab plane and 1.42 along c, with a root mean square of 1.77. On their own k-mesh, these sums have 0.55 states per eV and atom at the Fermi level.", "The resistivity times λ is 38.9 × 10⁻¹⁶ Ω m² in the ab plane and 61.3 along c, with a harmonic mean of 44.3.", "The remaining notes are on the crystal's structure and ground state.", "Against the structure on which the magnetic orders were first compared, the lowest one's relaxation strains the crystal by up to 2.0%."]}, "run_times": {"this_property": ["r²SCAN single point with band energies, 15 runs (10 atoms, 432 k-points, spin-polarised): from 34 s (bands at 30 k-points) to 2.5 min (bands at 711 k-points) on 16 vCPUs, summing to 18 min.", "BoltzTraP2, band interpolation and Boltzmann transport, 6 runs (10 atoms, 14 bands): from 3 s (30 irreducible k-points) to 69 s (2,844 irreducible k-points) on 4 vCPUs (AMD EPYC), summing to 98 s.", "Together these used 4.9 vCPU-hours."]}}